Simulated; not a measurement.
{"formula": "CsK(BH4)2", "space_group": "R-3m", "property": "spin–orbit splittings at the band edges", "method": {"name": "r²SCAN with spin–orbit coupling", "program": "dft", "known_error": "In our tests on 11 semiconductors with no atom heavier than tellurium, r²SCAN's split-off energies were typically 5% under the measured ones (in Carrier and Wei, arXiv:cond-mat/0403409), while its gaps are usually too narrow, and its spin splittings have had only one test against measurement (Sakano et al., arXiv:1205.3005)."}, "notes": ["The bands, and so the gap, were made self-consistent with spin–orbit coupling, with no atom moved.", "The crystal has an inversion, which with time reversal keeps every level twofold, so no band's spins are split.", "Coordinates of k are in the reciprocal axes of the conventional cell.", "The remaining notes are on the crystal's structure and ground state.", "The gap in r²SCAN is typically 20 to 30% too narrow, by our tests."], "values": {"r²SCAN_gap_without_the_coupling_eV": 6.15, "r²SCAN_gap_with_the_coupling_eV": 6.15, "valence_top_at": "Γ", "conduction_bottom_at": "zone-boundary point k = (0, 0.5, 1)", "valence_spin_splitting_meV": 0, "valence_spin_splitting_coefficient_α_eV_Å": 0, "conduction_spin_splitting_meV": 0, "conduction_spin_splitting_coefficient_α_eV_Å": 0}, "structure": {"cell": {"a": 4.961, "c": 23.698}, "sites": [["Cs", "3a", 0, 0, 0], ["K", "3b", 0, 0, 0.5], ["B", "6c", 0, 0, 0.2392], ["H", "6c", 0, 0, 0.1875], ["H", "18h", 0.1342, 0.8658, 0.2568]], "relaxed_in": "r²SCAN", "starting_structure": "a calculated one, made by putting other elements into a structure from the Materials Project or the Crystallography Open Database and relaxing it with the learned potential PET-OMat"}, "ground_state": {"method": "r²SCAN", "program": "dft", "energy_above_hull_meV_per_atom": 2, "magnetic_order": "none"}, "notes_on_the_results": {"notes": ["Without the coupling, neither edge is a threefold level that lies clear of the other bands, so no split-off energy is given."]}, "run_times": {"this_property": ["r²SCAN+SOC single point with band energies (12 atoms, 64 k-points, with a search for the band edges over many further k-points): 4 s on 16 vCPUs (AMD EPYC)."]}}